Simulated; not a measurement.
{"formula": "CrGe", "space_group": "P2_13", "property": "surface energy and work function", "of": {"face": "(1 1 0)", "termination": "Ge, with CrGe at 0.67 Å beneath it as cut"}, "method": {"name": "r²SCAN on a slab", "program": "dft", "known_error": "In our r²SCAN tests on four faces of Fe and Ni, work functions were 0.25 to 1.0 eV too low, and Fe's mean surface energy matched measurement; other magnets' are untested."}, "notes": ["The slab was started in the crystal's magnetic order, and no other was tried at the face.", "The surface stress is rough: in our test on one face of a metal, it went from 0.8 to 1.9 N/m with the mesh and the thickness.", "The moments are sizes, for each element's outermost atoms, however deep those lie. Each is within a sphere whose radius is about 0.4 of its atom's shortest bond, so a change in that bond at the face changes the value by that alone.", "The cut breaks 29.5 Cr–Ge (2.47 to 2.77 Å) and 11.8 Cr–Cr (2.96 to 3.04 Å) bonds per nm², for the two new faces together.", "The slab is bare and stoichiometric. A learned potential (PET-OMat) chose its cut and starting positions, from which r²SCAN relaxed it. A reconstruction may have been missed, and no other thickness was tried.", "The remaining notes are on the crystal's structure and ground state.", "r²SCAN puts the magnetic metals Cr, Fe and Co too low in energy beside many of their compounds, so one that has been made can seem unstable, most of all where that element is among its competing phases.", "A non-collinear magnetic order, of which none was calculated, may be lower.", "r²SCAN can give a metal moments that are too large, or that the real one lacks, and can choose the wrong order.", "r²SCAN's large moments on Cr made several metals' volumes over 5% too large in our tests."], "caution": "The crystal's structure or ground state is in some doubt; see the notes after the results.", "values": {"surface_energy_J_per_m2": 1.02, "work_function_eV": 4.69, "tensile_surface_stress_averaged_over_directions_N_per_m": 0.7, "outer_atoms_move_out_from_slab_middle_A": {"Ge": 0.09}, "moment_within_spheres_of_topmost_atoms_μB": {"Cr": 3.09}, "their_moment_within_spheres_in_the_crystal_μB": {"Cr": 2.66}}, "structure": {"cell": {"a": 4.895}, "sites": [["Cr", "4a", 0.1128, 0.1128, 0.1128], ["Ge", "4a", 0.404, 0.404, 0.404]], "relaxed_in": "r²SCAN", "starting_structure": "a calculated one from the Materials Project", "slab": {"atoms": 24, "thickness_A": 10.4, "surface_cell": {"a": 4.91, "b": 6.91, "gamma": 90.0}}}, "ground_state": {"method": "r²SCAN", "program": "dft", "energy_above_hull_meV_per_atom": 69, "magnetic_order": "antiferromagnetic"}, "notes_on_the_results": {"notes": ["The remaining notes are on the crystal's structure and ground state.", "In its magnetic order, a distortion strains the crystal by up to 0.4% and shifts atoms by up to 0.07 Å, which is averaged out in the structure that is given."]}, "run_times": {"this_property": ["The learned potential PET-OMat, first guess at the structure, which DFT may not use (8 atoms): 10 s on 4 vCPUs (AMD EPYC).", "The learned potential PET-OMat, screening and relaxations of candidate slabs, 3 runs (at most 96 atoms): from 37 s (1 face) to 3.1 min (8 faces) on 16 vCPUs (AMD EPYC), summing to 5.1 min.", "r²SCAN relaxation in a fixed cell, 4 runs (spin-polarised, cell with vacuum): from 9.0 min (24 atoms, 64 k-points, 5 steps) to 4.4 h (64 atoms, 24 k-points, 9 steps) on 16 vCPUs, summing to 5.2 h.", "r²SCAN single point, 7 runs (spin-polarised): from 2.5 min (8 atoms, 1,672 k-points) to 12 min (32 atoms, 64 k-points, cell with vacuum) on 16 vCPUs, summing to 42 min.", "r²SCAN single point (64 atoms, 40 k-points, spin-polarised, cell with vacuum): 23 min on 32 vCPUs (AMD EPYC).", "Together these used 108 vCPU-hours.", "These runs were for 4 cuts of its faces together."]}}